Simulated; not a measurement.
{"formula": "ZrIrP", "space_group": "Pnma", "property": "electric field gradients and quadrupole couplings", "method": {"name": "r²SCAN", "program": "dft", "known_error": "These runs use's own PAW data, which differ from the ground state's."}, "notes": ["The gradients are for atoms at rest. Vzz is the tensor's principal value of largest size. A coupling is the size of eQVzz/h, for the isotope's tabulated quadrupole moment Q (Stone, IAEA, INDC(NDS)-0833, 2021).", "Spin–orbit coupling is left out, which can move the gradients at and beside Ir. In our tests it moved some heavy elements' by next to nothing, and Bi's in Bi₂Se₃ by over half."], "caution": "Some of these results are doubtful; see the notes after them.", "structure": {"cell": {"a": 6.528, "b": 3.829, "c": 7.38}, "sites": [["Zr", "4c", 0.0251, 0.25, 0.1776], ["Ir", "4c", 0.1437, 0.25, 0.5641], ["P", "4c", 0.2621, 0.25, 0.8776]], "relaxed_in": "r²SCAN", "starting_structure": "a calculated one, made by putting other elements into a structure from the Materials Project or the Crystallography Open Database and relaxing it with the learned potential PET-OMat"}, "values": {"sites": {"Zr": {"Vzz_1e21_V_per_m2": -4.86, "asymmetry": 0.07, "isotope": "91Zr", "quadrupole_coupling_size_MHz": 20.7, "highest_NQR_line_MHz": 6.2}, "Ir": {"Vzz_1e21_V_per_m2": 3.63, "asymmetry": 0.08, "Vzz_axis": "at 52° to its shortest bond (to P)", "isotope": "191Ir", "quadrupole_coupling_size_MHz": 71.6, "highest_NQR_line_MHz": 35.8}, "P": {"Vzz_1e21_V_per_m2": 3.03, "asymmetry": 0.25}}}, "ground_state": {"method": "r²SCAN", "program": "dft", "energy_above_hull_meV_per_atom": 0, "magnetic_order": "none"}, "notes_on_the_results": {"notes": ["Among the atoms of Ir, Vzz lies along 2 different directions.", "By Löwdin's projections in the DFT code, Ir's d orbitals hold 8.10 electrons, and dxy + dx²−y² − (dxz + dyz)/2 − dz² is −0.02, with z along the axis of Vzz. These counts move charge from anions to cations, so they compare only between sites with like neighbours, and to about 0.03 electron. A positive imbalance makes Vzz more positive, but uneven p orbitals, which aren't counted, often outweigh it.", "The gradient at Ir is less sure than the known error says.", "At Zr and P, a coarser mesh of k-points may change the gradient by up to a quarter, or by 0.04 × 10²¹ V/m² where it is small."]}, "run_times": {"this_property": ["r²SCAN single point with electric field gradients (12 atoms, 1,008 k-points): 2.4 min on 4 vCPUs (Intel Xeon).", "r²SCAN single point with electric field gradients on a coarser k-mesh as a check (12 atoms, 500 k-points): 39 s on 4 vCPUs (Intel Xeon).", "r²SCAN single point (12 atoms, 500 k-points): 12 s on 16 vCPUs (AMD EPYC).", "Together these used 15 vCPU-minutes."]}}